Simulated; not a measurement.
{"formula": "Sr3Ag9Al2", "space_group": "Immm", "property": "plasma frequency and Fermi velocity", "method": {"name": "r²SCAN", "program": "The DFT code and BoltzTraP2 26.3.1", "known_error": "In our tests on 28 metals, its plasma frequencies missed the measured ones by 13% in the median and were mostly too high, most of all in the magnets Fe and FeSn, at 1.7 and 2.6 times the measured."}, "notes": ["BoltzTraP2 interpolated the bands from 2022 irreducible k-points. The sums over the Fermi surface are at 300 K, without spin–orbit coupling. The plasma frequency is Drude's, unscreened. All electrons are taken to have one mean free path λ, which isn't calculated. Correlations that make electrons heavier are left out."], "values": {"plasma_frequency_eV": 4.18, "rms_fermi_velocity_1e5_m_per_s": 6.24, "resistivity_times_mean_free_path_1e-16_ohm_m2": 18.8, "lowest_plasma_frequency_eV": 3.48, "highest_plasma_frequency_eV": 5.2, "resistivity_times_mean_free_path_along_best_axis_1e-16_ohm_m2": 12.6, "resistivity_times_mean_free_path_along_worst_axis_1e-16_ohm_m2": 26.7}, "structure": {"cell": {"a": 4.628, "b": 10.166, "c": 13.355}, "sites": [["Sr", "2a", 0, 0, 0], ["Sr", "4i", 0, 0, 0.3044], ["Ag", "2d", 0.5, 0, 0.5], ["Ag", "8l", 0, 0.2804, 0.1193], ["Ag", "8l", 0, 0.3577, 0.3308], ["Al", "4h", 0, 0.2145, 0.5]], "relaxed_in": "r²SCAN", "starting_structure": "a calculated one from the Alexandria database"}, "ground_state": {"method": "r²SCAN", "program": "dft", "energy_above_hull_meV_per_atom": 73, "magnetic_order": "none"}, "notes_on_the_results": {"notes": ["The plasma frequency is 5.20 eV along a, 3.66 along c and 3.48 along b, with a root mean square of 4.18. On their own k-mesh, these sums have 0.39 states per eV and atom at the Fermi level.", "The resistivity times λ is 12.6 × 10⁻¹⁶ Ω m² along a, 23.6 along c and 26.7 along b, with a harmonic mean of 18.8."]}, "run_times": {"this_property": ["r²SCAN single point with band energies, 12 runs (14 atoms, 135 k-points): from 13 s (bands at 54 k-points) to 1.9 min (bands at 320 k-points) on 16 vCPUs, summing to 7.6 min.", "BoltzTraP2, band interpolation and Boltzmann transport, 5 runs (14 atoms, 8 bands): from 5 s (54 irreducible k-points) to 26 s (2,022 irreducible k-points) on 4 vCPUs (AMD EPYC), summing to 50 s.", "Together these used 2.1 vCPU-hours."]}}